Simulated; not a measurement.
{"property": "adsorption energy", "adsorbate": "SiH(NMe2)3", "adsorbate_name": "tris(dimethylamino)silane", "adsorbate_formula": "C6H19N3Si", "surface": "bare α-Al₂O₃(0001)", "series": ["Adsorption of the dimethylaminosilanes on bare α-Al₂O₃(0001), changing the number of amino groups", "Adsorption of SiH(NMe2)3 on bare oxides, changing the oxide", "Adsorption of SiH(NMe2)3 on α-Al₂O₃(0001), changing how the surface is ended"], "definition": "The energy of the slab with one adsorbate, less those of the relaxed clean slab and the free adsorbate, so that a negative one means binding. It has no zero-point, thermal or spin–orbit term.", "method": "Plane-wave PAW DFT, with a dipole correction and Gaussian smearing of 0.01 eV, extrapolated to none. r²SCAN+rVV10 relaxed the slabs at a cutoff of 570 eV with the Γ point. rev-vdW-DF2, RPBE-D3, HSE06-D3 and ωB97M-V are self-consistent single points on those structures, at 510 eV (570 for ωB97M-V). D3 is the dftd3 library's, with zero damping for RPBE and Becke–Johnson damping for HSE06. The free adsorbate is in a box, at Γ, relaxed from a conformer that the learned potential OrbMol chose. The DFT code's cutoffs are the middle of a smooth edge, and its single points have its search for lower electronic states. The slab's runs have no spin, and that with the adsorbate was tested for a magnetic state.", "slab": "The slab was cut from the bulk crystal, with 4 Al–O₃–Al layers, of which the lowest is held. Its back is bare and relaxed. Its cell has 56 Al and 84 O, and one adsorbate on one side, which is 0.73 per nm².", "search": "The learned potential PET-MAD with D3 and another learned potential proposed poses from 240 starts and 48 further moves. DFT took a few steps in 10 trials, and went on to relax 3. The search was for the whole molecule, and didn't look for its reactions, whose products may lie much lower. Starts were put in contact, so a barrier may lie between the gas and a structure here.", "known_errors": "Against 25 measured energies of small molecules on bare MgO, TiO₂ and ZnO, r²SCAN+rVV10 passed our check. It missed them by 0.12 eV on average (20% of their mean), always binding too strongly, and changes between like cases by 0.08 eV (23%). The other methods' errors in the energies were 9% in rev-vdW-DF2, 17% in RPBE-D3, 24% in HSE06-D3 and 19% in ωB97M-V. None of those adsorbates had Si, so this case counts as unchecked. In 76 adsorptions of molecules on silicon and, less often, its oxide and nitride, mostly weak ones, the mean differences from our values corrected to CCSD(T) were 8% (0.05 eV) for r²SCAN+rVV10, 10% for rev-vdW-DF2, 12% for ωB97M-V, 15% for RPBE-D3 and 17% for HSE06-D3. In 70 random cases, two searches that were at least as thorough as this one differed by over 0.05 eV in five (by up to 1.2 eV, or about 50%), and in a sixth only one of them found a minimum with the molecule whole. So a lower structure is missed in a few per cent or more. In 25 cases, 1.3 to 2 times the area moved the energy by 0.02 eV on average (1%), and 0.19 at most. In 27 cases on nine crystalline faces, a slab half as thick again moved it by 0.01 eV on average (1%) and 0.08 at most, but on rutile TiO₂(110) the thickness moved it by up to 0.3 eV (12%).", "adsorption_energy_eV": {"r²SCAN+rVV10": -2.47, "rev-vdW-DF2": -2.16, "RPBE-D3": -2.23, "HSE06-D3": -2.67, "ωB97M-V": -2.56}, "agreement": "The 5 functionals agree on the sign. They span 0.51 eV, or 21% of r²SCAN+rVV10's value.", "log10_of_the_desorption_rate_per_s": {"about": "Only an estimate, which takes the binding energy for the barrier. Its prefactor of 1e16 per second is assumed, and could be off by two or three powers of ten. Each 0.1 eV of error in the energy is about another, and r²SCAN+rVV10 mostly binds too strongly, so the true rate is probably higher, and may lie outside the range. A reaction may come first.", "150 °C": {"r²SCAN+rVV10": -13, "range_over_the_functionals": [-16, -10]}, "300 °C": {"r²SCAN+rVV10": -6, "range_over_the_functionals": [-7, -3]}}, "in_r²SCAN+rVV10": {"geometry": {"about": "A bond here is a distance within 0.4 Å of the sum of two covalent radii, or 0.3 Å with H.", "binding": "2 of its N are each bonded to 1 Al of the surface.", "bonds_to_the_surface": {"adsorbate N (which had bonds to 2 C and 1 Si) to surface Al (which had bonds to 3 O)": {"ang": [2.02, 2.08], "bond_index_ICOBI": [0.41, 0.39]}}, "height_of_its_lowest_N_over_the_outermost_Al_and_O_ang": 2.37, "its_most_changed_bonds_free_and_adsorbed_ang": {"Si–N": [[1.716, 1.85], [1.713, 1.834], [1.718, 1.698]], "C–N": [[1.448, 1.505], [1.445, 1.5], [1.446, 1.499], [1.446, 1.495]], "C–H": [[1.098, 1.113], [1.099, 1.086], [1.1, 1.092], [1.097, 1.09]]}, "largest_move_in_the_slab_but_for_H_ang": {"Al": 0.46}, "shortest_distance_to_its_periodic_images_ang": 5.9}, "parts_of_the_energy_eV": {"straining_the_slab": 1.0, "straining_the_adsorbate": 1.28, "between_its_periodic_images_without_the_slab": 0.0, "joining_the_two_in_those_shapes": -4.75}, "rVV10's_term_within_the_whole_eV": -0.76, "bader_charges_e": {"net_on_the_adsorbate's_atoms": 0.01, "at_its_closest_bonds_before_and_after": {"adsorbate N (which had bonds to 2 C and 1 Si)": [-1.54, -1.56], "surface Al (which had bonds to 3 O)": [2.55, 2.56]}}, "dipole_of_the_free_adsorbate_debye": 0.69, "shift_of_the_vacuum_level_on_adsorption_eV": -1.24, "other_relaxed_structures": [{"binding": "It is split into C6H18N3Si (bonded to the surface's Al and O) and H (bonded to the surface's Al). Within the adsorbate 1 Si–H bond opened. Within the slab 1 Al–O bond opened.", "energy_from_the_same_zero_eV": -1.96}], "structure": {"about": "In Å, from the slab's nearest atom, with z along the outward normal.", "cell_ang": [[12.576, 0.0, 0.0], [-6.288, 10.891, 0.0], [0.0, 0.0, 28.0]], "adsorbate": ["Si -1.37 -1.74 2.56", "H -1.76 -1.21 3.90", "C -3.98 -1.21 2.17", "N -2.99 -2.32 1.92", "C -3.39 -3.48 2.79", "H -3.71 -0.35 1.56", "H -4.01 -0.96 3.23", "H -4.97 -1.53 1.84", "H -2.81 -4.36 2.53", "H -4.45 -3.69 2.59", "H -3.27 -3.25 3.85", "C -0.24 -4.29 2.14", "N -0.37 -3.07 2.89", "C 0.44 -3.08 4.10", "H -0.89 -4.28 1.26", "H -0.50 -5.16 2.75", "H 0.82 -4.45 1.85", "H 0.24 -3.99 4.67", "H 0.22 -2.23 4.73", "H 1.52 -3.07 3.86", "C 0.84 -0.19 2.68", "N -0.46 -0.24 1.95", "C -1.24 0.99 2.31", "H 1.44 -1.06 2.41", "H 0.70 -0.15 3.76", "H 1.38 0.71 2.36", "H -0.61 1.86 2.12", "H -2.11 1.07 1.66", "H -1.53 0.97 3.36"], "nearest_atoms_of_the_slab": ["Al 0.00 0.00 0.00", "Al -3.43 -2.96 -0.01", "O -1.94 -3.63 -0.51", "Al 0.97 -4.59 -0.32", "O -2.86 1.01 -0.49", "O -0.33 -5.66 -0.50", "O -3.79 -1.40 -0.59", "O -0.20 1.66 -0.46", "O 0.67 -2.94 -0.49", "O -1.26 -1.03 -0.53", "O -6.44 -2.07 -0.45", "O 1.57 -0.53 -0.46", "O 2.55 -5.18 -0.46", "O -5.72 0.55 -0.50", "O -4.74 -4.04 -0.42", "Al -1.73 -5.10 -1.64", "Al -4.43 1.63 -0.80", "O -2.88 -6.04 -0.45", "Al -1.70 2.10 -1.31", "Al -0.84 -2.53 -1.40", "Al -5.33 -0.98 -1.35", "O 2.35 2.10 -0.44", "O -2.12 3.65 -0.47", "Al -2.61 -0.47 -1.66", "O 3.24 -2.56 -0.46", "O 0.76 4.15 -0.45", "Al -8.03 -1.49 -0.44", "Al -0.83 4.74 -0.43"]}}, "orbital_levels_from_the_vacuum_eV": {"about": "A thin slab's edges differ from a thick crystal's, and may be those of either face. An empty level within 1.2 eV of the vacuum is left out.", "r²SCAN+rVV10": {"clean_slab_over_the_whole_zone": {"highest_filled": -6.63, "lowest_empty": -1.29}, "free_adsorbate": {"highest_filled": -4.91}, "with_the_adsorbate_on_the_mesh": {"highest_filled": -5.21, "shares_of_those_on_the_adsorbate": [0.02]}}, "HSE06": {"clean_slab_over_the_whole_zone": {"highest_filled": -7.37}, "free_adsorbate": {"highest_filled": -5.6}, "with_the_adsorbate_on_the_mesh": {"highest_filled": -5.98, "shares_of_those_on_the_adsorbate": [0.01]}}}, "runs_below": "They are those on the slab with its adsorbate, and any that ran out of memory. The references' had like inputs, and are left out with their warnings. The first steps were stopped after six on purpose, which the DFT code can call a failure.", "run_times": ["relaxations with a learned potential, and not DFT (169 atoms): 46 s on one shared H100.", "search for poses with the learned potential PET-MAD-S 1.6.0 and D3 (169 atoms): 2,188 s on 16 vCPUs (AMD EPYC).", "r²SCAN+rVV10 first steps from several poses in the DFT code, 3 runs (169 atoms): 230 to 532 s each on 8 vCPUs (AMD EPYC).", "r²SCAN+rVV10 relaxation, 3 runs (169 atoms): 80 to 314 s each on 8 vCPUs (AMD EPYC, Intel Xeon).", "r²SCAN+rVV10 single point, 3 runs (169 atoms): 113 to 301 s each on 8 vCPUs (AMD EPYC).", "rev-vdW-DF2 and RPBE single points (169 atoms): 37 s on 8 vCPUs (AMD EPYC).", "HSE06 single point (169 atoms): 13 s on one H200.", "ωB97M-V single point (169 atoms): 21 s on one H200."]}